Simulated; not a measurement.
{"formula": "CrTa2O6", "space_group": "P2_1/c", "property": "magnetic ground state among collinear orders", "method": {"name": "r²SCAN+U (U = 1 eV on Cr)", "program": "dft", "known_error": "On oxides and halides with a U in our tests, it told rightly whether a magnet has a net moment or is an antiferromagnet in 158 of 184, missed measured ordered moments by 0.3 μB on average, and gave an order to 10 of 11 that really have none. Its competing phases and elements may have used one too. Put on one zero, their energies agreed within 0.13 meV per atom in nine of ten, but about one magnetic run in fifty ended in another state."}, "notes": ["The moments are spins alone, and a site's is that within a sphere whose radius is about 0.4 of its atom's shortest bond.", "The values with spin–orbit coupling rest on a further run, with no atom moved and the spins started along c. All the others leave it out.", "In our tests on oxides, the gap in r²SCAN with a U missed measured ones by 0.5 eV on average, and was about as often too wide as too narrow."], "caution": "Some of these results are doubtful; see the notes after them.", "values": {"magnetic_order": "antiferromagnetic", "kind_of_order_is_decided_in_this_method": true, "net_moment_μB_per_formula_unit": 0.0, "site_moments_μB": {"Cr": [3.07, -3.07], "Ta": [0.03, -0.03]}, "with_spin_orbit": {"sizes_of_spin_moments_μB": {"Cr": 3.06}}, "without_it_on_the_same_k_points": {"sizes_of_spin_moments_μB": {"Cr": 3.07}}, "list_of_orders": [{"order": "the ground state's order (spins opposed in none of the Cr–Cr pairs at 4.75 Å and all at 5.68 Å)", "energy_meV_per_magnetic_atom": -2.9}, {"order": "spins opposed in none of the Cr–Cr pairs at 4.75 Å and half at 5.68 Å", "energy_meV_per_magnetic_atom": -1.7}, {"order": "parallel spins", "energy_meV_per_magnetic_atom": 0}, {"order": "spins opposed in all of the Cr–Cr pairs at 4.75 Å and half at 5.68 Å", "energy_meV_per_magnetic_atom": 0.7}]}, "structure": {"cell": {"a": 4.748, "b": 4.756, "c": 10.319, "beta": 116.14}, "sites": [["Cr", "2a", 0, 0, 0], ["Ta", "4e", 0.3322, 0.0163, 0.3326], ["O", "4e", 0.0266, 0.1867, 0.8264], ["O", "4e", 0.3103, 0.6893, 0.9989], ["O", "4e", 0.3913, 0.226, 0.1839]], "relaxed_in": "r²SCAN+U (U = 1 eV on Cr)", "starting_structure": "a calculated one from the Materials Project"}, "measured": ["The measured magnetic order is antiferromagnetic, at 6 K, by neutron diffraction, on a powder (Saes et al., Journal of Solid State Chemistry, 1998).", "A real order can be non-collinear, or repeat over a longer distance than any of the few arrangements that are calculated."], "ground_state": {"method": "r²SCAN+U", "program": "dft", "energy_above_hull_meV_per_atom": 22}, "notes_on_the_results": {"notes": ["By their coarse meshes of k-points, the list's energies can be several meV off.", "The lowest calculated mixture of competing phases rests on the fitted energy of Cr, with which that metal's compounds are usually off by 0.1 eV for each of its atoms, and seldom by over 0.3. Alloys and other metal-rich compounds of Cr are left out in r²SCAN+U, and one of them might lower the mixture.", "Spins are parallel out to 4.75 Å, and opposed in all of the Cr–Cr pairs at 5.68 Å and in all at 5.76 Å. The spins form alternating (001) layers, 4.6 Å apart.", "This is the lowest state found from eight collinear starts. The list's distances and energies, per Cr, are from rougher runs with fewer k-points, on the structure relaxed from parallel spins. With the two compared states relaxed and with the full k-points, this state lies 3.1 meV per Cr below parallel spins. The list leaves out further states, from +3.8 up.", "The electrons with a U may settle in several states, and this is the lowest that a search found in this cell."]}}